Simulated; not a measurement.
{"formula": "Ba4HgI5", "space_group": "Immm", "property": "orbital make-up of the electronic states", "method": {"name": "r²SCAN+rVV10, with Löwdin's projections of the states", "program": "our DFT code", "known_error": "In our tests on 61 crystals, our DFT code and VASP agreed within 0.05 eV on a centre and 1 point on a share nine times in ten, but another choice of orbitals often changes a share by 10 to 60% of itself, and typically moves a centre by 0.1 eV, or by 0.3 for an early metal's d and 0.7 for a metal's p."}, "notes": ["Our DFT code projects the states on free atoms' orbitals, made orthogonal by Löwdin's method, and our own script averages over energy, so counts and shares are approximate.", "A shell's centre is the mean energy of the middle 80% of its filled states, over all its element's atoms, and its marks are the means around their 10% and 90% points. Its count includes its share of the bonds, so a formally empty shell has one too.", "Energies are from the valence-band top, and states are counted down to −17 eV. A shell may have gaps between its marks, so its centre is a mean and needn't be a level. Weight in a distant band can pull a mark far out, and the centre too.", "The shares of the highest filled and the lowest empty state are means over any states that are degenerate with them. Those within 0.3 eV can differ, since a flatter band nearby can outweigh that state.", "The empty d shell of Ba is projected on for the shares, and not for the counts.", "The d shell of Ba is wide enough to take in part of the neighbours' states, so its weight in the filled states can be too high.", "These states are calculated without spin–orbit coupling, which would split Ba 5p, Hg 5d and I 5p.", "The remaining notes are on the crystal's structure and ground state.", "r²SCAN+rVV10 can choose the wrong magnetic order, or give one to a crystal that really has none."], "caution": "Some of these results are doubtful; see the notes after them.", "values": {"filled_shells": {"Ba 5p": {"electrons_per_atom": 6.0, "centre_eV": -14.92, "lower_mark_eV": -15.5, "upper_mark_eV": -14.1}, "Hg 5d": {"electrons_per_atom": 10.0, "centre_eV": -7.4, "lower_mark_eV": -7.5, "upper_mark_eV": -7.3}, "I 5p": {"electrons_per_atom": 5.8, "centre_eV": -4.33, "lower_mark_eV": -5.0, "upper_mark_eV": -3.7}}, "shares_within_0.3_eV_of_the_valence_band_top_percent": {"Ba 5d": 57, "I 5p": 6, "the rest": 36}, "shares_within_0.3_eV_of_the_conduction_band_bottom_percent": {"Ba 5d": 74, "I 5p": 3, "the rest": 22}, "shares_of_the_highest_filled_state_percent": {"Ba 5d": 45, "I 5p": 11, "the rest": 44}, "shares_of_the_lowest_empty_state_percent": {"Ba 5d": 75, "I 5p": 2, "the rest": 23}}, "structure": {"cell": {"a": 5.075, "b": 9.355, "c": 19.995}, "sites": [["Ba", "4g", 0, 0.2571, 0], ["Ba", "4i", 0, 0, 0.3204], ["Hg", "2c", 0.5, 0.5, 0], ["I", "2b", 0, 0.5, 0.5], ["I", "8l", 0, 0.2371, 0.1713]], "relaxed_in": "r²SCAN+rVV10", "starting_structure": "a calculated one from the Alexandria database"}, "ground_state": {"method": "r²SCAN+rVV10", "program": "our DFT code", "energy_above_hull_meV_per_atom": 72, "magnetic_order": "antiferromagnetic"}, "notes_on_the_results": {"notes": ["The highest energy at which Ba 5p holds most of the states is −14.48 eV, with no empty range between that and the next filled states.", "The rest of the states lies in shells that aren't named, such as most elements' outer s, or in no orbital, as between the atoms. At the highest filled state it is so large that the named shells are a poor description. Most metals' empty p shells aren't projected on, so their neighbours' counts and shares take in part of that weight.", "The remaining notes are on the crystal's structure and ground state.", "The crystal's relaxation began in space group C2/m with 10 atoms in the primitive cell, and ended within 0.03 Å of the higher symmetry of space group Immm.", "The ground state's band edges weren't searched for again with spin–orbit coupling, so its gap with that may be too wide.", "In r²SCAN+rVV10, a gap as narrow as this crystal's is often half the real one, or less."]}, "run_times": {"this_property": ["Our DFT code, r²SCAN+rVV10 single point with density of states, 2 runs (20 atoms, 48 k-points, 294-point k-mesh for the density of states, spin-polarised): 12 to 14 min each on 16 vCPUs (Intel Xeon).", "Of these, the runs added for the analysis of the shells (methods run: r²SCAN+rVV10) used 3.2 vCPU-hours.", "Of these, the runs added for the analysis of the band edges (methods run: r²SCAN+rVV10) used 3.8 vCPU-hours.", "A calculation may also rest on runs that weren't added for it."]}}